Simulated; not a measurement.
{"formula": "Ba2Pd6CuGe", "space_group": "C2/m", "property": "Bader charges", "method": {"name": "r²SCAN, with Bader's analysis of the density", "program": "our DFT code", "known_error": "In our tests on over 100 crystals, our DFT code's and VASP's mean charges of an element differed by 0.01 e in the median, and by about 0.3 e at most, in perchlorates, where our DFT code's match a calculation with all the electrons."}, "notes": ["Sites are numbered by element in the order of the structure's list, and are given only where an element's atoms differ by 0.05 e or more.", "A Bader charge is not an oxidation state: in a salt it's usually smaller, and in an alloy it also counts how the atoms share the space.", "Our own script averages the atoms' charges, and gives any maximum of the density on a bond between two like atoms of a non-metal or metalloid to those atoms.", "Electrons between the atoms, as in an electride, count as an atom's unless the density has a maximum there."], "structure": {"cell": {"a": 12.174, "b": 5.615, "c": 8.298, "beta": 131.16}, "sites": [["Ba", "4i", 0.2608, 0, 0.8077], ["Pd", "4i", 0.2493, 0, 0.3853], ["Pd", "8j", 0.0184, 0.2453, 0.2775], ["Cu", "2a", 0, 0, 0], ["Ge", "2d", 0, 0.5, 0.5]], "relaxed_in": "r²SCAN", "starting_structure": "a calculated one from the Alexandria database"}, "values": {"mean_charges_e": {"Ba": 1.31, "Pd": -0.47, "Cu": -0.05, "Ge": 0.28}, "charges_of_unlike_sites_e": {"Pd1": -0.4, "Pd2": -0.51}, "mean_basin_volumes_Å3": {"Ba": 25.8, "Pd": 21.5, "Cu": 16.2, "Ge": 16.8}}, "ground_state": {"method": "r²SCAN", "program": "our DFT code", "energy_above_hull_meV_per_atom": 61, "magnetic_order": "none"}, "run_times": {"this_property": ["Our DFT code, r²SCAN single point with Bader charges (10 atoms, 486 k-points): 26 s on 16 vCPUs (Intel Xeon)."]}}